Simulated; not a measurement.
{"formula": "Ba2BiF8", "space_group": "Imm2", "property": "relaxed structure and formation energy", "method": {"name": "r²SCAN", "program": "dft", "known_error": "On oxides and halides in our tests, it missed measured formation enthalpies by 0.07 eV per atom and volumes by 1% on average. Its competing phases and elements may have used any of our builds. Put on one zero, their energies agreed within 0.13 meV per atom in nine of ten, but about one magnetic run in fifty ended in another state."}, "notes": ["A learned potential took the relaxation's first steps, and DFT finished it. No distortion of lower symmetry was looked for, except any that an order of spins or orbitals brings, so the crystal may be unstable against one.", "The values with spin–orbit coupling rest on a further run, with no atom moved and the spins started along c. All the others leave it out. In our tests on four compounds of Pb, formation energies lay 0.12 eV per atom below measured enthalpies on average without the coupling, and 0.03 below with it.", "Without spin–orbit coupling, which lowers free atoms of Tl, Pb, Bi and Po, the cohesive energy is too high.", "A label such as F1 counts that element's sites, in the structure's order.", "The formation energy is relative to bcc Ba, rhombohedral Bi and F₂ molecules.", "Our list of phases has no other structure of this formula, so none was compared.", "Its gap is called direct or indirect in the zone of the magnetic cell, which is twice as large as the crystal's primitive cell and folds its bands.", "Its two gaps alone don't show whether spin–orbit coupling has inverted the bands.", "r²SCAN can choose the wrong magnetic order, or give one to a crystal that really has none."], "caution": "Some of these results are doubtful; see the notes after them.", "values": {"formation_energy_eV_per_atom": -3.308, "energy_above_hull_meV_per_atom": 52, "cohesive_energy_eV_per_atom": 4.52, "band_gap_eV": 0.59, "gap_is_direct": false, "least_direct_gap_eV": 0.66, "density_g_per_cm3": 6.28, "volume_Å3_per_atom": 15.29, "magnetic_order": "antiferromagnetic", "kind_of_order_is_decided_in_this_method": true, "net_moment_μB_per_formula_unit": 0.0, "formation_energy_with_spin_orbit_eV_per_atom": -3.256, "band_gap_with_spin_orbit_eV": 0.59, "dimensions_of_bonding": 3, "is_polar": true, "nearest_neighbours_Å": {"Bi–F": 2.13, "Ba–F": 2.66}, "neighbours": {"Ba": "12 F at 2.66 to 2.95 Å [BaF₁₂ anticuboctahedron]", "Bi": "6 F (2 at 2.13 and 4 at 2.17 Å) [BiF₆ trigonal prism]", "F1": "1 Bi at 2.13 Å and 2 Ba at 2.79 Å", "F2": "4 Ba (1 at 2.66, 1 at 2.80 and 2 at 2.82 Å)", "F3": "1 Bi at 2.17 Å and 3 Ba (1 at 2.81, 1 at 2.82 and 1 at 2.95 Å)"}, "lowest_mixture_of_other_formulas": [{"formula": "BaBiF7", "space_group": "Pa-3", "share_of_atoms": 0.409, "formation_energy_eV_per_atom": -2.825, "structure_is_by_analogy": true}, {"formula": "Ba4Bi3F17", "space_group": "P1", "share_of_atoms": 0.364, "formation_energy_eV_per_atom": -3.446, "structure_is_from": "the Materials Project"}, {"formula": "BaF2", "space_group": "Fm-3m", "share_of_atoms": 0.227, "formation_energy_eV_per_atom": -4.183, "structure_is_from": "the Materials Project"}], "energy_above_that_mixture_meV_per_atom": 52}, "structure": {"cell": {"a": 5.611, "b": 13.117, "c": 4.569}, "sites": [["Ba", "4d", 0, 0.3181, 0], ["Bi", "2a", 0, 0, 0.1258], ["F", "4c", 0.2411, 0, 0.4866], ["F", "4d", 0, 0.2041, 0.4823], ["F", "8e", 0.246, 0.1196, 0.9986]], "relaxed_in": "r²SCAN", "before_relaxation": {"source": "a calculated one from the Alexandria database", "space_group": "Imm2", "cell": {"a": 5.632, "b": 13.951, "c": 4.584}, "sites": [["Ba", "4d", 0, 0.323, 0], ["Bi", "2a", 0, 0, 0.1035], ["F", "4c", 0.2368, 0, 0.4802], ["F", "4d", 0, 0.2158, 0.4906], ["F", "8e", 0.2461, 0.1171, 0.9975]]}}, "notes_on_the_results": {"notes": ["The hull is built from a list of measured and predicted phases of these elements, in the same method. Most of those were relaxed by a learned potential and then loosely by DFT, which in a few left the potential's cell as it was. Unlike the crystal, the competing phases and elements weren't searched for opposed orders of spins that no one atom holds, which could lower some of them.", "Each spin is spread over several atoms or lies between them. The spin density's absolute value adds up to 1.05 μB per formula unit, and the moments within atomic spheres, without their signs, to 0.81. The state that counts as parallel spins has a net moment of 1.00 μB per formula unit.", "Where a spin is spread over several atoms, as here, the gap in r²SCAN was typically about half of HSE06's in our tests.", "By the formula's charges, its Bi has a partly filled s shell, so in the real crystal those ions may split into two valences, and have no moments. In our tests the lowest forms of BaBiO₃, SrBiO₃ and BiO₂ had two Bi sites and no moments."]}, "run_times": {"relaxation_and_ground_state": ["The learned potential PET-MAD, first guess at the structure, which DFT may not use (11 atoms): 12 s on 4 vCPUs (AMD EPYC).", "r²SCAN single point, 21 runs: from 10 s (11 atoms, 32 k-points, spin-polarised, light settings) to 4.0 min (22 atoms, 120 k-points, spin-polarised) on 4 vCPUs, summing to 24 min.", "r²SCAN relaxation, 2 runs (11 atoms): 9 s (240 k-points, 2 steps) and 12 s (120 k-points, spin-polarised, 6 steps) on 16 vCPUs (AMD EPYC).", "r²SCAN relaxation (11 atoms, 120 k-points, 9 steps): 30 s on 4 vCPUs (AMD EPYC).", "r²SCAN single point with band energies (22 atoms, 144 k-points, bands at 110 k-points, spin-polarised): 2.9 min on 16 vCPUs (Intel Xeon).", "r²SCAN single point with band energies (22 atoms, 144 k-points, bands at 31 k-points, spin-polarised): 3.4 min on 4 vCPUs (Intel Xeon).", "r²SCAN+SOC single point with band energies (22 atoms, 36 k-points, bands at 13 k-points): 20 min on 4 vCPUs (Intel Xeon).", "r²SCAN+SOC single point with band energies (22 atoms, 36 k-points, with a search for the band edges over many further k-points): 17 min on 16 vCPUs (Intel Xeon).", "Together these used 8.6 vCPU-hours."]}}